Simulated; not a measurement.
{"formula": "Th4UO10", "space_group": "R-3m", "property": "magnetic ground state among collinear orders", "method": {"name": "r²SCAN+U (U = 1 eV on uranium)", "program": "dft", "known_error": "On oxides and halides of Ce and uranium we have tested it on only two measured magnets, which are too few to give its error."}, "notes": ["The moments are spins alone, and a site's is that within a sphere whose radius is about 0.4 of its atom's shortest bond.", "The values with spin–orbit coupling rest on a further run, with no atom moved and the spins started along c. All the others leave it out. A small change in an actinide's spin doesn't show that the coupling matters little.", "The moments on uranium are the spins alone, without the orbital moment, which opposes the spin and is usually as large or larger. The real moments on uranium, and their order, may be quite different, or they may vanish.", "In our tests on UO₂, CeO₂ and CeF₃, the gap in r²SCAN+U was about 1 to 3 eV too narrow (against the measured gaps in Chen and Kaltsoyannis, J. Phys. Chem. C 126, 11426, 2022; Lukens et al., Chemical Science, 2023; and Itoh et al., Journal of Luminescence, 2009).", "With spin–orbit coupling a gap in r²SCAN+U is usually too narrow, so it needn't be nearer the real one than the gap without."], "caution": "Some of these results are doubtful; see the notes after them.", "values": {"magnetic_order": "ferromagnetic", "kind_of_order_is_decided_in_this_method": false, "net_moment_μB_per_formula_unit": 2.0, "magnetisation_T": 0.11, "site_moments_μB": {"U": 1.74}, "with_spin_orbit": {"sizes_of_spin_moments_μB": {"U": 1.63}, "net_spin_moment_μB_per_formula_unit": 1.89}, "without_it_on_the_same_k_points": {"sizes_of_spin_moments_μB": {"U": 1.74}, "net_spin_moment_μB_per_formula_unit": 2.0}, "list_of_orders": [{"order": "spins opposed in none of the U–U pairs at 3.93 Å, none at 3.95 Å, none at 6.85 Å and all at 16.28 Å", "energy_meV_per_magnetic_atom": -0.9}, {"order": "parallel spins", "energy_meV_per_magnetic_atom": 0}, {"order": "spins opposed in half of the U–U pairs at 3.93 Å, 1/4 at 3.95 Å, half at 6.85 Å and all at 16.28 Å", "energy_meV_per_magnetic_atom": 0.6}, {"order": "spins opposed in all of the U–U pairs at 3.93 Å, half at 3.95 Å, all at 6.85 Å and all at 16.28 Å", "energy_meV_per_magnetic_atom": 2.4}]}, "structure": {"cell": {"a": 3.941, "c": 48.389}, "sites": [["Th", "6c", 0, 0, 0.2003], ["Th", "6c", 0, 0, 0.3992], ["U", "3a", 0, 0, 0], ["O", "6c", 0, 0, 0.0491], ["O", "6c", 0, 0, 0.1499], ["O", "6c", 0, 0, 0.2506], ["O", "6c", 0, 0, 0.3492], ["O", "6c", 0, 0, 0.4496]], "relaxed_in": "r²SCAN+U (U = 1 eV on uranium)", "starting_structure": "a calculated one from the Alexandria database"}, "ground_state": {"method": "r²SCAN+U", "program": "dft", "energy_above_hull_meV_per_atom": 8}, "notes_on_the_results": {"notes": ["By their coarse meshes of k-points, the list's energies can be several meV off.", "The magnetic order is undecided, since the lowest states are too close to rank with confidence. One of them has opposed spins and no net moment, and the values are for another.", "This is the lowest state found from nine collinear starts. The list's distances and energies, per U, are from rougher runs with fewer k-points, on the structure relaxed from parallel spins. With the full k-points, and relaxed only where that promised a gain, the best other state lies within 0.1 meV per U of it. In the rougher runs, an opposed order at +0.6 meV per U has a gap in r²SCAN+U that is 0.15 eV wider than parallel spins'. The list leaves out further states, from +2.4 up.", "An order of the f orbitals strains the crystal by up to 0.5% and shifts atoms by up to 0.03 Å, which is averaged out in the structure that is given. Before that averaging, U has 8 O (2 at 2.37, 4 at 2.38 and 2 at 2.44 Å).", "The electrons with a U may settle in several states, and this is the lowest that a search found in this cell. The orbitals with a U have less symmetry than the starting structure, and the atoms were free to follow. A run that starts from free atoms' orbitals, with high parallel spins, ends instead in a metal. That lies 24 meV per atom above the lowest state that a search of the orbitals finds, with both on a starting guess that a learned potential had relaxed and DFT hadn't."]}}